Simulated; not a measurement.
{"title": "H₂S(g) → SH* + H*, at the two atoms of one dimer (bare Si and bare Si) on Si(001)-2×1", "sort": "dissociative adsorption", "process": "epitaxy on Si from the vapour, or its doping, pretreatment or contamination", "equation": "H₂S(g) → SH* + H*", "surface": "Si(001)-2×1: rows of dimers, eight to a cell. It is clean. The site is the two atoms of one dimer (Si and Si), which are bare. In the equation, * marks a group on the surface.", "molecules": ["hydrogen sulfide"], "series": [{"series": "dissociative adsorption, as the reaction changes (crystal: Si; face: (001)-2×1; cover of the other sites: none; at the two atoms of one dimer (bare Si and bare Si))", "what_changes": "the reaction", "here": "H₂S(g) → SH* + H*"}, {"series": "dissociative adsorption, as the crystal changes (reaction: H₂S(g) → SH* + H*; face: (001)-2×1; cover of the other sites: none; site: the two atoms of one dimer)", "what_changes": "the crystal", "here": "Si, at the two atoms of one dimer (bare Si and bare Si)"}, {"series": "dissociative adsorption, as the face changes (reaction: H₂S(g) → SH* + H*; crystal: Si; cover of the other sites: none)", "what_changes": "the face", "here": "(001)-2×1, at the two atoms of one dimer (bare Si and bare Si)"}, {"series": "dissociative adsorption, as the cover of the other sites changes (reaction: H₂S(g) → SH* + H*; crystal: Si; face: (001)-2×1; at the two atoms of one dimer (bare Si and bare Si))", "what_changes": "the cover of the other sites", "here": "none"}, {"series": "dissociative adsorption, as the site changes (reaction: H₂S(g) → SH* + H*; crystal: Si; face: (001)-2×1; cover of the other sites: none)", "what_changes": "the site", "here": "at the two atoms of one dimer (bare Si and bare Si)"}], "method": {"slab": "The slab has 7 atomic layers, and was built at the bulk's r²SCAN+rVV10 lattice constants. Its lowest two layers are held, as is the underside's ending of H. The top's reconstruction and cover were chosen, and weren't tested against others. For this record DFT relaxed all but the 64 held atoms of the slab's 144 (Si₁₁₂H₃₂), in a periodic cell of 15.37 by 15.37 Å at 90° (2.36 nm²) that is 25 Å high.", "dft": "Plane-wave PAW DFT in our DFT code, with a cutoff of 510 eV (around which the plane waves fade out), the single k-point (0.25, 0.25), Gaussian smearing of 0.02 eV and a dipole correction. Each gas is one molecule in a box, at the same cutoff. Structures were converged on r²SCAN+rVV10's own forces, to 0.03 eV/Å unless a doubt says otherwise, by our optimiser, in which a learned potential only chooses the next point. Each energy is then a single point with a search for lower electronic states, magnetic ones included. The values in HSE06-D3(BJ), rev-vdW-DF2 and RPBE are such single points on r²SCAN+rVV10's structures, and not those methods' own minima or saddles. RPBE has no dispersion term, so can put a state that dispersion binds, as it does a large adsorbed molecule, far too high.", "search": "Paths were searched with the potential PET-MAD (PET-MAD-S 1.6, learned from r²SCAN without spin), with D3(BJ) added. From 2 choices of reacting atoms it relaxed 180 poses with the bonds half made, tried to climb from 22 of them to saddles, and drove the bonds from 36 other starts, and found 12 paths, repeats included. Some of those tries were on this slab with its other bare atoms of group IV capped by H, since the potential can let them catch the fragments. A saddle from there was only a first guess on the bare slab. 3 of the lowest paths were then tried in DFT. The record gives one that runs downhill from the gas if there is one, and otherwise the lowest, preferring those without side reactions. Each saddle has a negative curvature in DFT, and was followed down on both sides. A lower path, or another reaction altogether, may exist. Any barrier between the gas and the path's start wasn't searched for in DFT.", "zero_point_terms": "They are harmonic, from the vibrations of 9 atoms at and around the reacting bonds, with all the others held. Each is for r²SCAN+rVV10's own states, and needn't suit a method whose value is between others. ", "warnings": "The optimiser's points go through the program's interface for dynamics, which can warn of a trajectory's energy whenever the search jumps to an unrelated structure. A real change of electronic state at a given structure shows against its single point, and is then listed as a doubt."}, "known_errors": ["This sort of step missed our check against measurements. Against 3 measured activation energies of hydrides' and HCl's sticking on Si(001) and Ge(001), with zero-point terms added and the lowest of our mechanisms for each, r²SCAN+rVV10 was off by 0.33 eV on average (98% of their mean size), and too low in each. On the same structures the error was 0.26 eV (77%) in HSE06-D3(BJ), 0.21 eV (62%) in rev-vdW-DF2, 0.19 eV (57%) in RPBE. An apparent activation energy of sticking is only a rough measure of the saddle's energy from the gas.", "In 94 random steps of this kind, a second search with two to four times the tries found a path more than 0.1 eV lower, or one with no barrier, in 6, where barriers averaged 1.0 eV. Six slower ones hadn't ended, and neither search can find a mechanism that wasn't among its routes.", "On our structures, mostly of non-metals, VASP's single points repeated 133 of r²SCAN+rVV10's barriers to 0.008 eV on average (1% of their mean size), and 159 reaction energies to 0.012 eV (1%). A finer k-mesh moved such values by under 0.01 eV on average (under 1%), and by 0.17 eV at most.", "Energies are electronic ones, extrapolated to no smearing, with no zero-point, thermal or entropy terms and no spin–orbit coupling. They hold for this slab and coverage, and the slab's size wasn't varied for this case."], "reacting_bonds": {"site_and_mechanism": "SH goes to a surface Si atom and H to the other", "bonds_to_form": ["S145–Si12", "H146–Si11"], "bonds_to_break": ["S145–H146"]}, "outcome": "One saddle was found on the path.", "values": [{"quantity": "barrier", "definition": "The energy of the saddle less that of the adsorbed complex. The path itself starts 0.04 eV above the latter, and no barrier between those two was calculated.", "eV": {"r²SCAN+rVV10": 0.2, "HSE06-D3(BJ)": 0.24, "rev-vdW-DF2": 0.2, "RPBE": 0.18}, "agreement": "The slab's 3 methods with dispersion span 0.04 eV, or 20% of r²SCAN+rVV10's value.", "zero_point_term_to_add_eV": {"r²SCAN+rVV10": -0.08}}, {"quantity": "saddle's energy from the gas", "definition": "The energy of the saddle less that of the reactants apart. It's negative where the saddle lies below the gas's level.", "eV": {"r²SCAN+rVV10": -0.81, "HSE06-D3(BJ)": -0.85, "rev-vdW-DF2": -0.72, "RPBE": -0.32}, "agreement": "The slab's 3 methods with dispersion agree on the sign, and span 0.13 eV, or 16% of r²SCAN+rVV10's value. RPBE, without dispersion, has the same sign as r²SCAN+rVV10.", "zero_point_term_to_add_eV": {"r²SCAN+rVV10": 0.0}}, {"quantity": "reverse barrier", "definition": "The energy of the saddle less that of the path's end.", "eV": {"r²SCAN+rVV10": 1.85, "HSE06-D3(BJ)": 1.8, "rev-vdW-DF2": 1.69, "RPBE": 1.7}, "agreement": "The slab's 3 methods with dispersion span 0.16 eV, or 9% of r²SCAN+rVV10's value.", "zero_point_term_to_add_eV": {"r²SCAN+rVV10": -0.08}}, {"quantity": "adsorption energy", "definition": "The energy of the adsorbed complex less that of the reactants apart. It's negative where the gas binds, before it reacts. Only places near the reacting sites were searched.", "eV": {"r²SCAN+rVV10": -1.01, "HSE06-D3(BJ)": -1.09, "rev-vdW-DF2": -0.93, "RPBE": -0.5}, "agreement": "The slab's 3 methods with dispersion agree on the sign, and span 0.16 eV, or 16% of r²SCAN+rVV10's value. RPBE, without dispersion, has the same sign as r²SCAN+rVV10.", "zero_point_term_to_add_eV": {"r²SCAN+rVV10": 0.08}}, {"quantity": "reaction energy", "definition": "The energy of the path's end less that of the reactants apart. It's negative where the step releases energy. The product is the minimum in which this path ends, and may not be the lowest.", "eV": {"r²SCAN+rVV10": -2.66, "HSE06-D3(BJ)": -2.65, "rev-vdW-DF2": -2.41, "RPBE": -2.02}, "agreement": "The slab's 3 methods with dispersion agree on the sign, and span 0.25 eV, or 9% of r²SCAN+rVV10's value. RPBE, without dispersion, has the same sign as r²SCAN+rVV10.", "zero_point_term_to_add_eV": {"r²SCAN+rVV10": 0.08}}], "rate_constants": {"about": "log₁₀ of rates in s⁻¹ over one saddle at one site, by harmonic transition-state theory. Each takes its method's energies, and r²SCAN+rVV10's quantum vibrations of the atoms that the zero-point terms cover, with those under 50 cm⁻¹ raised to that. The spread is that of the methods with dispersion. It isn't the whole error, since tunnelling, other paths, anharmonic motion and the other atoms' entropy are left out. None is given where a barrier is too low for the theory, or from a molecule that the method binds by under 3kT. They haven't been checked against measurements, and aren't rates of growth or etching.", "tables": [{"of": "From the adsorbed complex over the saddle. The molecule can desorb instead, so this doesn't rank gases by how readily they react. ", "rates": [{"celsius": 400, "log10_per_second": {"r²SCAN+rVV10": 11.5, "HSE06-D3(BJ)": 11.2, "rev-vdW-DF2": 11.5, "RPBE": 11.6}, "spread_in_decades": 0.3}, {"celsius": 600, "log10_per_second": {"r²SCAN+rVV10": 11.7, "HSE06-D3(BJ)": 11.5, "rev-vdW-DF2": 11.7, "RPBE": 11.8}, "spread_in_decades": 0.2}, {"celsius": 800, "log10_per_second": {"r²SCAN+rVV10": 11.9, "HSE06-D3(BJ)": 11.7, "rev-vdW-DF2": 11.9, "RPBE": 12.0}, "spread_in_decades": 0.2}, {"celsius": 1000, "log10_per_second": {"r²SCAN+rVV10": 12.0, "HSE06-D3(BJ)": 11.8, "rev-vdW-DF2": 12.0, "RPBE": 12.1}, "spread_in_decades": 0.2}]}, {"of": "Backwards from the path's end over the saddle.", "rates": [{"celsius": 400, "log10_per_second": {"r²SCAN+rVV10": -0.6, "HSE06-D3(BJ)": -0.2, "rev-vdW-DF2": 0.7, "RPBE": 0.5}, "spread_in_decades": 1.3}, {"celsius": 600, "log10_per_second": {"r²SCAN+rVV10": 2.5, "HSE06-D3(BJ)": 2.8, "rev-vdW-DF2": 3.5, "RPBE": 3.4}, "spread_in_decades": 1.0}, {"celsius": 800, "log10_per_second": {"r²SCAN+rVV10": 4.5, "HSE06-D3(BJ)": 4.7, "rev-vdW-DF2": 5.2, "RPBE": 5.1}, "spread_in_decades": 0.7}, {"celsius": 1000, "log10_per_second": {"r²SCAN+rVV10": 5.8, "HSE06-D3(BJ)": 6.0, "rev-vdW-DF2": 6.4, "RPBE": 6.4}, "spread_in_decades": 0.6}]}]}, "notes": ["In the potential, 4 of the 12 paths that were found reached the product with no saddle.", "HSE06-D3(BJ)'s values are less sure, since the program warned of the surface before the step, the saddle, the path's end and the adsorbed complex (dispersion reference change)."], "states": {"about": "All of these are r²SCAN+rVV10's, unless a key names another method. An atom's number is its place in the cell, and a bonded neighbour is any atom within about 1.3 times the sum of the covalent radii, which at a saddle can be a mere contact. Energies count from the surface before the step, with any arriving gas far away. An imaginary wavenumber is from DFT's curvature along a direction that the optimiser's model gave, so its size is a lower limit. Stiff vibrations are the harmonic ones above 1300 cm⁻¹, of the atoms around the reacting bonds alone. Bader's charges are left out where their basins were doubtful, and on a slab with covalent bonds between like atoms, where their signs can mislead. Löwdin's are on another scale, and are too positive by the electrons that their orbitals miss, as their mean shows. A slab's gap and edges are those of the whole thin slab at its k-points, surface states and underside included, so they aren't the material's own. Those points omit Γ, so they can overstate even the slab's gap, and serve only to compare states. Where a molecule has no bound empty level, its LUMO is a state of its box. The dipole is the whole cell's, and is positive where its positive end is on top.", "in_order": [{"state": "the surface before the step", "is": "a minimum", "bonded_neighbours_Å": {"Si11": "Si12 2.34, Si23 2.39, Si27 2.39", "Si12": "Si24 2.33, Si28 2.33, Si11 2.34"}, "loewdin_charges_e": {"Si11": -0.12, "Si12": 0.24, "mean of all atoms": 0.04}, "gap_eV": {"r²SCAN+rVV10": 0.58, "HSE06-D3(BJ)": 0.96}, "band_edges_from_the_vacuum_eV": {"r²SCAN+rVV10": {"highest_filled": -5.34, "lowest_empty": -4.76}, "HSE06-D3(BJ)": {"highest_filled": -5.51, "lowest_empty": -4.55}}, "dipole_e_Å": -0.33}, {"state": "the arriving gas", "is": "a molecule of H₂S", "lengths_Å": {"S145–H146": 1.34}, "stiff_vibrations_per_cm": [2704, 2718], "bonded_neighbours_Å": {"S145": "H146 1.34, H147 1.34", "H146": "S145 1.34"}, "loewdin_charges_e": {"S145": -0.18, "H146": 0.17, "mean of all atoms": 0.05}, "homo_lumo_gap_eV": {"r²SCAN+rVV10": 6.17, "HSE06-D3(BJ)": 6.45}}, {"state": "the adsorbed complex", "is": "a minimum off the path, the lowest that was found with the gas whole, which may lie at another site", "energy_eV": -1.01, "lengths_Å": {"S145–H146": 1.37, "S145–Si7": 2.37, "H146–Si7": 2.78}, "stiff_vibrations_per_cm": [2317, 2497], "bonded_neighbours_Å": {"Si7": "Si23 2.35, Si19 2.36, Si8 2.42, S145 2.37", "S145": "H147 1.36, H146 1.37, Si7 2.37", "H146": "S145 1.37"}, "loewdin_charges_e": {"Si7": 0.19, "S145": 0.17, "H146": 0.17, "mean of all atoms": 0.04}, "gap_eV": {"r²SCAN+rVV10": 0.6, "HSE06-D3(BJ)": 0.98}, "dipole_e_Å": -0.01, "other_bonds_since_the_reactants": "Si7–S145 formed"}, {"state": "the path's start", "is": "a minimum", "energy_eV": -0.97, "lengths_Å": {"S145–Si12": 2.35, "H146–Si11": 3.25, "S145–H146": 1.35}}, {"state": "the saddle", "is": "a saddle", "energy_eV": -0.81, "lengths_Å": {"S145–Si12": 2.32, "H146–Si11": 2.07, "S145–H146": 1.52}, "angles_deg": {"H146–S145–Si12": 75, "S145–H146–Si11": 132}, "imaginary_wavenumber_per_cm": 531, "stiff_vibrations_per_cm": [2450], "bonded_neighbours_Å": {"Si11": "Si23 2.38, Si27 2.38, Si12 2.41", "Si12": "S145 2.32, Si28 2.34, Si24 2.35, Si11 2.41", "S145": "H147 1.36, H146 1.52, Si12 2.32", "H146": "S145 1.52"}, "loewdin_charges_e": {"Si11": -0.17, "Si12": 0.21, "S145": 0.06, "H146": 0.12, "mean of all atoms": 0.04}, "gap_eV": {"r²SCAN+rVV10": 0.64, "HSE06-D3(BJ)": 1.02}, "dipole_e_Å": -0.08}, {"state": "the path's end", "is": "a minimum", "energy_eV": -2.66, "lengths_Å": {"S145–Si12": 2.15, "H146–Si11": 1.49, "S145–H146": 3.9}, "stiff_vibrations_per_cm": [2173, 2623], "bonded_neighbours_Å": {"Si11": "H146 1.49, Si23 2.36, Si27 2.36, Si12 2.42", "Si12": "S145 2.15, Si28 2.36, Si24 2.36, Si11 2.42", "S145": "H147 1.35, Si12 2.15", "H146": "Si11 1.49"}, "loewdin_charges_e": {"Si11": 0.16, "Si12": 0.27, "S145": -0.21, "H146": -0.03, "mean of all atoms": 0.04}, "gap_eV": {"r²SCAN+rVV10": 0.64, "HSE06-D3(BJ)": 1.02}, "dipole_e_Å": -0.3}]}, "structures": {"about": "Positions in Å of the reacting groups and the atoms that hold them, with the vacuum along +z. The slab is periodic in its plane, so two bonded atoms may be printed a cell apart. The minima and saddles are r²SCAN+rVV10's.", "the path's start": "Si11 8.30 7.70 15.30; Si12 10.66 7.73 14.78; Si23 7.80 5.89 13.82; Si24 11.42 5.70 13.83; Si27 7.79 9.48 13.79; Si28 11.39 9.69 13.68; S145 11.66 8.22 16.86; H146 10.55 8.09 17.62; H147 11.44 9.60 16.65", "the saddle": "Si11 8.39 7.68 15.19; Si12 10.75 7.70 14.76; Si23 7.78 5.85 13.80; Si24 11.43 5.67 13.80; Si27 7.78 9.51 13.79; Si28 11.42 9.71 13.75; S145 11.09 7.87 17.06; H146 9.58 7.79 16.89; H147 11.06 9.23 17.00", "the path's end": "Si11 8.48 7.69 15.00; Si12 10.89 7.69 14.96; Si23 7.79 5.81 13.76; Si24 11.41 5.71 13.79; Si27 7.79 9.57 13.75; Si28 11.41 9.67 13.78; S145 11.78 7.62 16.92; H146 7.91 7.69 16.38; H147 11.58 8.93 17.17"}, "run_times": ["relaxations with the learned potential PET-MAD and D3(BJ) (144 atoms): 34 s on 8 vCPUs (AMD EPYC).", "r²SCAN+rVV10 relaxation in our DFT code, with the learned potential PET-MAD choosing the steps, 4 runs (144 to 147 atoms): 44 to 198 s each on 16 vCPUs (AMD EPYC, Intel Xeon, Intel Xeon 6975P-C).", "r²SCAN+rVV10 single point in our DFT code, with a search for lower electronic states, 7 runs (144 to 147 atoms): 110 to 389 s each on 16 vCPUs (AMD EPYC, Intel Xeon).", "search for the step's paths with the learned potential PET-MAD and D3(BJ), 2 runs (147 to 161 atoms): 3,065 to 5,865 s each on 16 vCPUs (AMD EPYC).", "r²SCAN+rVV10 relaxation of a molecule in our DFT code, with the learned potential PET-MAD choosing the steps (3 atoms): 16 s on 8 vCPUs (AMD EPYC).", "r²SCAN+rVV10 single point of a molecule in our DFT code, with a search for lower electronic states (3 atoms): 17 s on 8 vCPUs (AMD EPYC).", "r²SCAN+rVV10 search for saddles and their ends in our DFT code, with the learned potential PET-MAD choosing the steps (147 atoms): 2,158 s on 16 vCPUs (AMD EPYC).", "rev-vdW-DF2 single point of a molecule in our DFT code, with a search for lower electronic states (3 atoms): 11 s on 8 vCPUs (AMD EPYC).", "RPBE single point of a molecule in our DFT code, with a search for lower electronic states (3 atoms): 8 s on 8 vCPUs (AMD EPYC).", "HSE06-D3(BJ) single point of a molecule in our DFT code, with a search for lower electronic states (3 atoms): 14 s on 8 vCPUs (AMD EPYC).", "rev-vdW-DF2 single point in our DFT code, with a search for lower electronic states (144 atoms): 54 s on 16 vCPUs (AMD EPYC).", "RPBE single point in our DFT code, with a search for lower electronic states (144 atoms): 43 s on 16 vCPUs (AMD EPYC).", "HSE06-D3(BJ) single point in our DFT code, with a search for lower electronic states (144 atoms): 22 s on one H200.", "rev-vdW-DF2 single points on 3 structures in our DFT code, with a search for lower electronic states (147 atoms): 310 s on 16 vCPUs (Intel Xeon).", "RPBE single points on 3 structures in our DFT code, with a search for lower electronic states (147 atoms): 159 s on 16 vCPUs (AMD EPYC).", "HSE06-D3(BJ) single points on 3 structures in our DFT code, with a search for lower electronic states (147 atoms): 2,104 s on 16 vCPUs (Intel Xeon).", "r²SCAN+rVV10 force constants by finite differences in our DFT code, 4 runs (144 to 147 atoms): 332 to 1,437 s each on 16 vCPUs (AMD EPYC, Intel Xeon).", "r²SCAN+rVV10 force constants by finite differences in our DFT code (3 atoms): 31 s on 8 vCPUs (AMD EPYC)."]}